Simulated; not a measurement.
{"formula": "In3AlP4", "space_group": "P-43m", "property": "self-trapping of a carrier as a small polaron", "of": {"carrier": "hole"}, "method": {"name": "r²SCAN supercell at one k-point, searched from several distortions in PBEsol, with the carrier's self-interaction avoided by taking its energy from an orbital of the distorted, neutral cell and its forces from a run with a twentieth of it", "program": "VASP 6.6.1, with our DFT code for the permittivities", "known_error": "In 34 cases in oxides and halides, of which only three were free holes, it agreed with measurement on whether a carrier traps itself."}, "notes": ["A starting distortion around a single atom was calculated for P and In, and for no other element.", "The remaining notes are on the crystal's structure and ground state.", "The gap in r²SCAN is typically 20 to 30% too narrow, by our tests."], "structure": {"cell": {"a": 5.793}, "sites": [["In", "3c", 0, 0.5, 0.5], ["Al", "1a", 0, 0, 0], ["P", "4e", 0.2386, 0.2386, 0.2386]], "relaxed_in": "r²SCAN", "starting_structure": "a calculated one from the Alexandria database"}, "values": {"trapping_energy_eV": 0.0}, "ground_state": {"method": "r²SCAN", "program": "our DFT code", "energy_above_hull_meV_per_atom": 9, "magnetic_order": "none"}, "notes_on_the_results": {"notes": ["The supercell has 48 atoms, and its images lie 10.0 Å apart. In that cell, at one mean-value k-point, away from Γ, VASP relaxed two starting distortions with PBEsol, in which none bound the hole, and then the likeliest of them with r²SCAN. In r²SCAN, at that k-point, the undistorted cell's highest filled orbital is 69% on P and 29% on In, counting only what lies within spheres about the atoms.", "No self-trapped hole was found. From the likeliest starting structure it spread too far to count as localised in both functionals, even when the forces that it exerts on the atoms were artificially increased. So the trapping energy is given as 0. A large polaron, wider than the cell, isn't ruled out."]}, "run_times": {"this_property": ["Our DFT code, r²SCAN single point (8 atoms, 54 k-points): 5 s on 4 vCPUs (AMD EPYC).", "Our DFT code, r²SCAN DFPT Γ-point phonons, permittivity and Born charges with their ground state (8 atoms, 5×5×5 k-mesh, further k-points of its own for the field's response): 20 s on 16 vCPUs (AMD EPYC).", "pydefect, finite-size charge corrections: 1 s on 4 vCPUs (AMD EPYC)."]}}